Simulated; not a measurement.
{"formula": "YIn(PO4)2", "space_group": "I-4m2", "property": "Raman spectrum", "method": {"name": "harmonic modes at Γ, from force constants, Born charges and Raman tensors by perturbation theory in r²SCAN, with Placzek's formula for a powder's areas at 532 nm and 300 K, off resonance", "program": "The DFT code, with our own scripts for the modes, their symmetries and their areas", "known_error": "In our tests on 40 insulators, half of 110 measured Raman lines were met within 1.4%, and nine in ten within 7%; the line of largest area was the one that is measured strongest in 8 of 10 crystals (whose spectra we took from memory), and no efficiency was set against a measured one."}, "notes": ["Strongest means of largest area. Widths aren't calculated, and a narrow line may stand taller.", "Only a few kinds of bond are examined in naming a mode's motion, so it may also stretch others.", "Stability away from Γ wasn't calculated.", "The remaining notes are on the crystal's structure and ground state.", "The gap in r²SCAN is typically 20 to 30% too narrow, by our tests."], "structure": {"cell": {"a": 6.817, "c": 5.949}, "sites": [["Y", "2a", 0, 0, 0], ["In", "2c", 0, 0.5, 0.25], ["P", "2b", 0, 0, 0.5], ["P", "2d", 0, 0.5, 0.75], ["O", "8i", 0.1774, 0, 0.6614], ["O", "8i", 0.3258, 0, 0.085]], "relaxed_in": "r²SCAN", "starting_structure": "a calculated one, made by putting other elements into a structure from the Materials Project or the Crystallography Open Database and relaxing it with the learned potential PET-OMat"}, "values": {"lines_allowed_by_symmetry": 22, "strongest_line_cm-1": 1007, "strongest_line_percent_of_area": 28, "strongest_line_efficiency_1e-9_per_cm_per_sr": 42, "total_efficiency_1e-9_per_cm_per_sr": 150, "lines": [{"frequency_cm-1": 149, "symmetry": "E", "area_percent_of_strongest": 1, "kinetic_energy_and_motion": "In 49%, O 19%, Y 19%"}, {"frequency_cm-1": 158, "symmetry": "B2", "area_percent_of_strongest": 9, "kinetic_energy_and_motion": "In 55%, Y 31%"}, {"frequency_cm-1": 164, "symmetry": "E", "area_percent_of_strongest": 23, "kinetic_energy_and_motion": "O 81%; turns PO₄ groups"}, {"frequency_cm-1": 210, "symmetry": "E", "area_percent_of_strongest": 6, "kinetic_energy_and_motion": "O 54%, Y 29%"}, {"frequency_cm-1": 278, "symmetry": "E", "area_percent_of_strongest": 36, "kinetic_energy_and_motion": "O 53%, Y 26%, P 19%; shifts PO₄ groups"}, {"frequency_cm-1": 279, "symmetry": "B2", "area_percent_of_strongest": 5, "kinetic_energy_and_motion": "O 53%, Y 18%; shifts PO₄ groups"}, {"frequency_cm-1": 312, "symmetry": "B1", "area_percent_of_strongest": 8, "kinetic_energy_and_motion": "O 100%; bends PO₄ groups"}, {"frequency_cm-1": 342, "symmetry": "B2", "area_percent_of_strongest": "<1", "kinetic_energy_and_motion": "O 54%, Y 27%, P 18%; shifts PO₄ groups"}, {"frequency_cm-1": 343, "symmetry": "E", "area_percent_of_strongest": 1, "kinetic_energy_and_motion": "O 92%; turns PO₄ groups"}, {"frequency_cm-1": 405, "symmetry": "B1", "area_percent_of_strongest": "<1", "kinetic_energy_and_motion": "O 100%; bends PO₄ groups"}, {"frequency_cm-1": 482, "symmetry": "A1", "area_percent_of_strongest": 49, "kinetic_energy_and_motion": "O 100%; bends PO₄ groups"}, {"frequency_cm-1": 503, "symmetry": "E", "area_percent_of_strongest": "<1", "kinetic_energy_and_motion": "O 72%, P 28%; bends PO₄ groups"}, {"frequency_cm-1": 549, "symmetry": "A1", "area_percent_of_strongest": 22, "kinetic_energy_and_motion": "O 100%; bends PO₄ groups"}, {"frequency_cm-1": 567, "symmetry": "E", "area_percent_of_strongest": 9, "kinetic_energy_and_motion": "O 78%, P 20%; bends PO₄ groups"}, {"frequency_cm-1": 620, "symmetry": "B2", "area_percent_of_strongest": 5, "kinetic_energy_and_motion": "O 67%, P 32%; bends PO₄ groups"}, {"frequency_cm-1": 663, "symmetry": "B2", "area_percent_of_strongest": "<1", "kinetic_energy_and_motion": "O 68%, P 31%; bends PO₄ groups"}, {"frequency_cm-1": 964, "symmetry": "A1", "area_percent_of_strongest": 14, "kinetic_energy_and_motion": "O 100%; stretches P–O symmetrically"}, {"frequency_cm-1": 974, "symmetry": "E", "area_percent_of_strongest": "<1", "kinetic_energy_and_motion": "O 59%, P 41%; stretches P–O antisymmetrically"}, {"frequency_cm-1": 1007, "symmetry": "A1", "area_percent_of_strongest": 100, "kinetic_energy_and_motion": "O 100%; stretches P–O symmetrically"}, {"frequency_cm-1": 1019, "symmetry": "E", "area_percent_of_strongest": 19, "kinetic_energy_and_motion": "O 60%, P 40%; stretches P–O antisymmetrically"}, {"frequency_cm-1": 1031, "symmetry": "B2", "area_percent_of_strongest": 36, "kinetic_energy_and_motion": "O 57%, P 43%; stretches P–O antisymmetrically"}, {"frequency_cm-1": 1074, "symmetry": "B2", "area_percent_of_strongest": 13, "kinetic_energy_and_motion": "O 59%, P 41%; stretches P–O antisymmetrically"}], "optical_modes_by_where_symmetry_allows_them": {"Raman": "4A1 + 2B1", "Raman and infrared": "7B2 + 9E", "neither Raman nor infrared": "2A2"}, "mean_electronic_permittivity": 3.21}, "ground_state": {"method": "r²SCAN", "program": "dft", "energy_above_hull_meV_per_atom": 28, "magnetic_order": "none"}, "notes_on_the_results": {"notes": ["In the vibration at 1007 cm⁻¹, with the largest move of an atom taken as 0.1 Å, the first-order changes of length include +0.02 to +0.10 Å for P–O (1.54 Å long), −0.02 to 0.00 Å for In–O (2.26 to 2.32 Å long, and changing most at 2.26) and −0.09 to 0.00 Å for Y–O (2.28 to 2.35 Å long, and changing most at 2.28).", "For the three strongest lines, the sites with at least 15% of the kinetic energy are: O2 (95%) in the A1 line at 1007 cm⁻¹; O2 (60%) and O1 (40%) in the A1 line at 482 cm⁻¹; O2 (43%) and Y (26%) in the E line at 278 cm⁻¹. An element's sites are numbered in the structure's order.", "Polar modes are given at their transverse frequencies, with only the Raman area that is scattered within about 15 cm⁻¹ of those. Their longitudinal and oblique waves scatter at other frequencies, up to 1186 cm⁻¹, and are left out of the lines, the total and the shares."]}, "run_times": {"this_property": ["r²SCAN DFPT Γ-point phonons, permittivity and Born charges with their ground state (12 atoms, 4×4×4 k-mesh, further k-points of its own for the field's response): 13 s on 16 vCPUs (AMD EPYC).", "r²SCAN DFPT Raman tensors and χ⁽²⁾ with their ground state (12 atoms, 3×3×3 k-mesh, 4×4×4 k-mesh for the density and further k-points of its own for the field's response): 19 s on 16 vCPUs (Intel Xeon).", "Together these used 8.5 vCPU-minutes."]}}